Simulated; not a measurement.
{"fragment": "Ni(CH2CHCH2)Cp", "formula": "NiC8H10", "covered_by": "Si*, 18 in the cell, or 15.6 a nm²", "abbreviations": {"Cp": "cyclopentadienyl, C5H5"}, "face": "NiSi₂(111)", "about": "Part of a network of reactions for the thermal atomic layer deposition of NiSi2 on itself. The slab was cut from the crystal at rev-vdW-DF2's lattice (a = 5.437 Å), and is 10.9 Å thick, with its lowest 50% of atoms held and Si outermost. In rev-vdW-DF2 it had the lowest surface energy of 18 endings of 9 low-index faces that aren't polar, each in its smallest cell, at chemical potentials midway between those of the film's equilibria with its two neighbouring solids. In rev-vdW-DF2's tests of this slab with Cl, CO and an adatom, a finer k-mesh than the energies' moved an energy of adsorption by up to 0.02 eV (2.5%), a wider cell (where the site was the same) by 0.009 eV (1.1%), and more held layers by 0.01 eV (1.2%), where the percentages are of those energies' mean size.", "method": "Plane-wave PAW DFT in our DFT code. rev-vdW-DF2 made the structures and vibrations, from starts that learned potentials proposed, and r²SCAN+rVV10, optB88-vdW and RPBE are single points on those structures. optB88-vdW is close kin to rev-vdW-DF2, so their agreement shows little. RPBE has no dispersion, so it binds large fragments too weakly, to the slab and to each other. A star marks what is adsorbed. Energies are electronic, with no zero-point energy unless they say so. PET-MAD ran with D3 dispersion. The slab is Ni36Si72, with its lowest 54 atoms held, in a cell of 1.15 nm² by 32.5 Å, with a dipole correction. Its k-mesh is 2×2 shifted for structures and 3×3 shifted for energies, which are extrapolated from a Gaussian smearing of 0.2 eV. Each energy had a search for lower electronic states. rev-vdW-DF2's also tested for a magnet, and the other methods have spin only where it found one. In a bond or a structure the slab's atoms are marked (s) and the layer's (l), and z is from the slab's highest atom under the layer alone. Atoms count as bonded within 1.22 times the sum of their covalent radii plus 0.1 Å, and hollows of different stacking aren't told apart. Wavenumbers are with the slab held still, so by the reduced mass the stretch of a bond to one of its atoms is too low, by up to about half where that atom is much the lighter. The layer is held still too, so the stretch of a heavy atom's bond to one of its light atoms can be several times too low. The layer serves as the surface. Its atoms stay near their places in the lowest arrangement found in which all touch the slab, and none of the slab's moves by over about 1.8 Å. Each energy is taken against that layer alone. Whatever the equation names is added to the whole layer. Whether such a layer would form, or last at a process's temperature, isn't tested here.", "the_layer_alone_in_rev-vdW-DF2": {"copies_by_their_bonds": {"Si to 1 Ni and 3 Si": 9, "Si to 1 Si": 9}, "contacts_of_bonding_length_between_copies": {"Si–Si": 27}}, "known_errors": ["Against 9 binding energies of H, O and small molecules on Ru, Rh and Ir, derived from measurements, the mean absolute error was 0.33 eV (29% of the mean size) in rev-vdW-DF2, 0.49 (43%) in r²SCAN+rVV10, 0.33 (29%) in optB88-vdW and 0.29 (25%) in RPBE. In rev-vdW-DF2, all of them were too strong. RPBE's error is mostly that of NH₃ and two alkanes, which it binds too weakly or not at all. In rev-vdW-DF2, 7 differences between them of over 0.2 eV (0.61 on average) were 25% off, and 100% had the right sign. So rev-vdW-DF2 missed our pass mark (0.2 eV and 25%, with differences under 50% off and 85% right in sign). Trends between faces are barely tested. No measured case had a halogen, a precursor or a large ligand, or was on Mo or a compound.", "In all 26 whole reactions that were checked against tabulated enthalpies (of metal halides, carbonyls and RuO₄), all four methods put the way from the gaseous precursor to the film too far uphill, by a mean 1.6 to 1.9 eV a molecule (47% to 57% of the mean size). Their spread doesn't show this error, and how it's shared among the steps is unknown.", "That check is of clean faces. Among spectators only two values were checked, water's binding among O on Ru and CO's barrier to burning among O on Rh (with 0.44 of a layer, against the measured 0.5), and the mean absolute error was 0.18 eV (20% of the mean size) in rev-vdW-DF2, 0.33 (37%) in r²SCAN+rVV10, 0.18 (21%) in optB88-vdW and 0.27 (30%) in RPBE. These are too few for a pass.", "A lower arrangement may exist. A fragment that is no step's reactant has seldom had such a start.", "Of 161 random states and tops on covered faces, a search twice as long from another seed found one lower by over 0.1 eV for 29 (18%), by 1.12 eV at most, and only a higher one for 25. It found one for 1 of the 2 that had none.", "In 14 random cases with no spin in the narrower cells, VASP's r²SCAN+rVV10 gave the saddles' heights over their two ends within 0.008 eV of this program's on average (1.0% of their mean size), and 0.04 eV at worst."], "search": "The learned potential PET-MAD relaxed 112 starts, and then 96 changes to the lowest. The starts brought the free molecule down onto the layer, so a lower form may lie behind a barrier. Another learned potential relaxed the lowest again, with more starts. DFT relaxed 6 of the proposed structures. The given state is from one that was taken from the path of a step.", "reaction": "Ni(CH2CHCH2)Cp(g) → Ni(CH2CHCH2)(Cp)*", "its_energy_eV": {"covered": {"rev-vdW-DF2": -1.04, "r²SCAN+rVV10": -1.35, "optB88-vdW": -1.36, "RPBE": -0.46, "range": "0.90 eV, 86% of their mean size (0.32 eV without RPBE)", "signs": "agree"}, "clean": {"rev-vdW-DF2": -1.72, "r²SCAN+rVV10": -1.94, "optB88-vdW": -1.84, "RPBE": -0.45}}, "rise_from_the_clean_face_eV": {"rev-vdW-DF2": 0.68, "r²SCAN+rVV10": 0.58, "optB88-vdW": 0.48, "RPBE": -0.01, "range": "0.69 eV, 158% of their mean size (0.20 eV without RPBE)", "signs": "too near zero to tell"}, "in_rev-vdW-DF2": {"bonded": "C to 1 Si", "bonded_on_the_clean_face": "Ni to 1 Si; C to 1 Si", "bonds_to_the_slab_Å": {"C7–Si(l)": [1.92]}, "own_bonds_Å": {"Ni1–C2": 1.96, "Ni1–C5": 1.97, "C2–C5": 1.42, "C5–C7": 1.51, "Ni1–C10": 2.12, "Ni1–C12": 2.11, "C10–C12": 1.44, "Ni1–C14": 2.12, "C12–C14": 1.42, "Ni1–C16": 2.11, "C14–C16": 1.43, "Ni1–C18": 2.13, "C10–C18": 1.42, "C16–C18": 1.43}, "bader_charge_e": -0.61, "bader_charges_e": {"Ni1": 0.57, "C2": -0.18, "C5": -0.13, "C7": -0.63, "C10": -0.12, "C12": -0.12, "C14": -0.1, "C16": -0.11, "C18": -0.1}, "work_function_eV": {"the_layer_alone": 4.77, "with_it": 4.27}, "moment_of_the_cell_μB": 0.95, "structure_Å": "Ni1 0.00 0.00 7.20; C2 -0.65 -0.24 5.36; H3 -0.86 -1.30 5.19; H4 -1.48 0.44 5.14; C5 0.69 0.23 5.37; H6 1.49 -0.51 5.21; C7 1.04 1.65 4.98; H8 1.99 1.98 5.43; H9 0.26 2.36 5.28; C10 -0.61 -0.64 9.12; H11 -0.99 -1.63 9.35; C12 0.78 -0.25 9.14; H13 1.62 -0.90 9.39; C14 0.86 1.12 8.78; H15 1.77 1.71 8.70; C16 -0.47 1.58 8.52; H17 -0.75 2.58 8.20; C18 -1.38 0.49 8.74; H19 -2.45 0.52 8.62; Si(l) 1.19 1.76 3.07"}, "notes": ["Ni(CH2CHCH2)(Cp)* is bound differently on the clean face (Ni to 1 Si; C to 1 Si), so the two faces' values are of unlike states."], "notes_on_the_results": {"doubts": ["Ni(CH2CHCH2)(Cp)* moves an atom of the slab or the layer by 1.41 Å, so it doesn't simply lie on the face as that was cut."]}, "run_times": ["a search for a fragment's layers with the learned potential PET-MAD (129 atoms): 3,088 s on 16 vCPUs (AMD EPYC).", "anneals by molecular dynamics, and relaxations with a learned potential, and not DFT (126 atoms): 99 s on one shared H100.", "relaxations with a learned potential, and not DFT, 2 runs (126 to 145 atoms): 1 to 25 s each on one shared H100.", "rev-vdW-DF2 relaxation of a slab in our DFT code, 8 runs (126 to 145 atoms): 64 to 1,124 s each on 16 vCPUs (AMD EPYC, Intel Xeon).", "rev-vdW-DF2 single point on a slab in our DFT code, with a search for lower electronic states, 3 runs (126 atoms): 61 to 525 s each on 16 vCPUs (AMD EPYC, Intel Xeon).", "a search for a fragment's poses with the learned potential PET-MAD (145 atoms): 1,147 s on 16 vCPUs (AMD EPYC).", "r²SCAN+rVV10 single point on a slab in our DFT code, with a search for lower electronic states (126 atoms): 257 s on 16 vCPUs (AMD EPYC).", "optB88-vdW single point on a slab in our DFT code, with a search for lower electronic states (126 atoms): 178 s on 16 vCPUs (Intel Xeon).", "RPBE single point on a slab in our DFT code, with a search for lower electronic states (126 atoms): 45 s on 16 vCPUs (AMD EPYC).", "rev-vdW-DF2 single point on a slab in our DFT code, with a search for lower electronic states (145 atoms): 428 s on 32 vCPUs (Intel Xeon).", "rev-vdW-DF2 force constants of an adsorbate by finite differences in our DFT code, 4 runs (145 atoms): 917 to 4,298 s each on 16 vCPUs (AMD EPYC, Intel Xeon).", "r²SCAN+rVV10 single point on a slab in our DFT code, with a search for lower electronic states (145 atoms): 428 s on 32 vCPUs (Intel Xeon).", "optB88-vdW single point on a slab in our DFT code, with a search for lower electronic states (145 atoms): 205 s on 32 vCPUs (AMD EPYC).", "RPBE single point on a slab in our DFT code, with a search for lower electronic states (145 atoms): 251 s on 32 vCPUs (Intel Xeon)."]}